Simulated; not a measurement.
{"formula": "LaNi6Ga6", "space_group": "Immm", "property": "relaxed structure and formation energy", "method": {"name": "r²SCAN", "program": "dft", "known_error": "On alloys and other crystals with few anions or none in our tests, it missed measured formation enthalpies by 0.05 eV per atom and volumes by 1.5% on average. Its competing phases and elements may have used any of our builds. Put on one zero, their energies agreed within 0.13 meV per atom in nine of ten, but about one magnetic run in fifty ended in another state."}, "notes": ["A learned potential took the relaxation's first steps, and DFT finished it. No distortion of lower symmetry was looked for, except any that an order of spins or orbitals brings, so the crystal may be unstable against one.", "The hull is built from a list of measured and predicted phases of these elements, in the same method. Most of those were relaxed by a learned potential and then loosely by DFT, which in a few left the potential's cell as it was.", "In our tests the cohesive energies of 22 transition metals missed by 0.4 eV per atom on average, and a compound carries its elements' errors in proportion.", "The states at the Fermi level are averaged over about 0.1 eV.", "A label such as Ni1 counts that element's sites, in the structure's order.", "The formation energy is relative to double hcp La, ferromagnetic fcc Ni and α-Ga.", "Our list of phases has no other structure of this formula, so none was compared."], "values": {"formation_energy_eV_per_atom": -0.424, "energy_above_hull_meV_per_atom": 64, "cohesive_energy_eV_per_atom": 4.18, "band_gap_eV": 0.0, "states_at_fermi_level_per_eV_per_atom": 0.53, "unenhanced_sommerfeld_coefficient_mJ_per_K2_per_mol_of_atoms": 1.24, "density_g_per_cm3": 8.36, "volume_Å3_per_atom": 13.9, "magnetic_order": "none", "dimensions_of_bonding": 3, "is_polar": false, "nearest_neighbours_Å": {"Ni–Ga": 2.47, "Ni–Ni": 2.5, "Ga–Ga": 2.56, "La–Ga": 2.89}, "neighbours": {"La": "8 Ga (2 at 2.89, 4 at 3.03 and 2 at 3.04 Å) and 12 Ni (4 at 3.20 and 8 at 3.26 Å)", "Ni1": "4 Ni at 2.50 Å, 6 Ga (2 at 2.53, 2 at 2.64 and 2 at 2.65 Å) and 2 La at 3.20 Å [distorted icosahedron]", "Ni2": "6 Ga (2 at 2.47, 2 at 2.58 and 2 at 2.63 Å), 4 Ni at 2.50 Å and 2 La at 3.26 Å [icosahedron]", "Ga1": "7 Ga (1 at 2.56, 2 at 2.91 and 4 at 3.09 Å), 6 Ni (4 at 2.63 and 2 at 2.65 Å) and 1 La at 2.89 Å", "Ga2": "6 Ni (2 at 2.53 and 4 at 2.58 Å), 7 Ga (1 at 2.61, 2 at 2.82 and 4 at 3.09 Å) and 1 La at 3.04 Å", "Ga3": "6 Ni (4 at 2.47 and 2 at 2.64 Å), 4 Ga (2 at 2.82 and 2 at 2.91 Å) and 2 La at 3.03 Å"}, "lowest_mixture_of_other_formulas": [{"formula": "LaNi2Ga3", "space_group": "Cmcm", "share_of_atoms": 0.462, "formation_energy_eV_per_atom": -0.612, "structure_is_by_analogy": true}, {"formula": "Ni13Ga9", "space_group": "C2/m", "share_of_atoms": 0.423, "formation_energy_eV_per_atom": -0.376, "structure_is_from": "the Materials Project"}, {"formula": "NiGa", "space_group": "P6/mmm", "share_of_atoms": 0.115, "formation_energy_eV_per_atom": -0.402, "structure_is_by_analogy": true}], "energy_above_that_mixture_meV_per_atom": 64}, "structure": {"cell": {"a": 4.991, "b": 8.338, "c": 8.682}, "sites": [["La", "2a", 0, 0, 0], ["Ni", "4h", 0, 0.2595, 0.5], ["Ni", "8k", 0.25, 0.25, 0.25], ["Ga", "4g", 0, 0.3468, 0], ["Ga", "4i", 0, 0, 0.3496], ["Ga", "4j", 0.5, 0, 0.1983]], "relaxed_in": "r²SCAN", "before_relaxation": {"source": "a calculated one from the Alexandria database", "space_group": "Immm", "cell": {"a": 5.042, "b": 8.428, "c": 8.782}, "sites": [["La", "2a", 0, 0, 0], ["Ni", "4h", 0, 0.2605, 0.5], ["Ni", "8k", 0.25, 0.25, 0.25], ["Ga", "4g", 0, 0.346, 0], ["Ga", "4i", 0, 0, 0.3488], ["Ga", "4j", 0.5, 0, 0.1955]]}}, "notes_on_the_results": {"notes": ["The NiGa in the mixture lies 41 meV per atom below a measured form, which is in space group Pm-3m (COD 1523760).", "The relaxed crystal is itself among the listed phases, one from Alexandria.", "No lower state came from starting with parallel or opposed spins."]}, "run_times": {"relaxation_and_ground_state": ["The learned potential PET-OMat, first guess at the structure, which DFT may not use (13 atoms): 10 s on 4 vCPUs (AMD EPYC).", "r²SCAN single point, 6 runs (13 atoms): from 12 s (180 k-points, light settings) to 30 s (180 k-points, spin-polarised, light settings) on 4 vCPUs (AMD EPYC), summing to 2.2 min.", "r²SCAN single point, 5 runs: from 11 s (13 atoms, 500 k-points) to 24 s (26 atoms, 90 k-points, spin-polarised, light settings) on 16 vCPUs (AMD EPYC), summing to 87 s.", "r²SCAN relaxation, 2 runs (13 atoms): 14 s (256 k-points, 5 steps) and 17 s (500 k-points, 4 steps) on 16 vCPUs (AMD EPYC).", "r²SCAN single point with band energies (13 atoms, 256 k-points, bands at 228 k-points): 22 s on 16 vCPUs (Intel Xeon).", "Together these used 47 vCPU-minutes."]}}